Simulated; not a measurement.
{"material": "amorphous SiO₂/largely crystalline HfO₂ with an oxide layer of 75% Li and 25% Sc", "family": "dipole layers between amorphous silica and largely crystalline hafnia", "design": {"dopant": "Li", "codopant": "Sc", "share": 25}, "added_cations_1e14_per_cm2": {"Li": 5.44, "Sc": 1.81}, "method": "Learned potentials made this structure. NEP89 quenched the two films, and PET-MAD relaxed them, and then, with every mass set to 25 u, melted the middle of the stack at 5000 K, held it at 3200 K for 4.5 ps, cooled it to 1400 K in 9 ps and then to 100 K, and relaxed it. r²SCAN at 500 eV (PAW, Γ point, dipole correction) then relaxed it for up to 12 steps, towards 0.12 eV/Å. Atoms tagged 0 stayed where the potentials put them, and those tagged 2 moved as one body. The undoped stacks' and crystalline oxides' values were calculated beforehand in the DFT code, with the same PAW files. A threshold shift is the vacuum step of a blank, which is the same stack with a layer of HfO₂, less this stack's.", "check_against_measurements": "This method missed its check: for six elements, differences between mean shifts were 0.32 V off, where 0.25 was allowed and predicting no change gives 0.44. That supports a large change's direction, and not its size. The other quantities are unchecked. No measured shift was compared for Li. Measured with Sc alone, in other stacks: −0.05 V for a whole film of its oxide, with fixed charge taken out (Adachi et al., ECS Transactions 11(4), 157, 2007).", "limits": "There is no silicon channel, gate metal or fixed charge, and the layer was put at the interface by hand. The potentials have no explicit long-range electrostatics. PET-MAD's energies favour large dipoles more than r²SCAN's do, so it probably exaggerates differences between layers. The slab's free faces can set its gap. The melt's height is fixed by an assumed volume for each oxide, which the added thickness mostly repeats.", "note": "This is one small glass. Its step scatters from glass to glass by 0.6 to 1.2 V, depending on the layer, so only the mean of many is a prediction. A state's shares are as the DFT code divides it among the atoms, and another division would give other shares.", "zero_of_the_shifts": "The blank only adds HfO₂ to HfO₂, which should shift nothing, yet its vacuum step lies 0.26 ± 0.05 V from that of the stack with no layer, for an unknown cause. So the zero of these shifts is unsure by about that much, and those from the blank were mostly more negative than the measured ones.", "threshold_shift_of_all_cells_V": {"mean": -0.676, "standard_error": 0.066, "cells": 127, "mean_from_the_stack_with_no_layer": -0.414}, "r2SCAN": {"vacuum_step_hafnia_less_silica_eV": -1.255, "slab_gap_eV": 4.082, "highest_filled_state_shares": {"O": 0.95, "Si": 0.04, "Hf": 0.0, "Li": 0.01, "Sc": 0.0}, "lowest_empty_state_shares": {"O": 0.4, "Si": 0.0, "Hf": 0.6, "Li": 0.0, "Sc": 0.0}, "threshold_shift_V": -0.159, "largest_force_left_eV_per_angstrom": 0.108, "dopants": {"Li": {"effective_coordination_number": 2.99, "oxygen_bond_angstrom": 1.927, "share_of_its_oxygens_on_Si": 0.79, "share_of_its_oxygens_on_Hf": 0.36}, "Sc": {"effective_coordination_number": 4.72, "oxygen_bond_angstrom": 2.073, "share_of_its_oxygens_on_Si": 0.7, "share_of_its_oxygens_on_Hf": 0.4}}, "Si_O_Si_bridges": 40, "oxygens_on_one_Si": 15, "O_O_bonds": 0}, "structure_from_the_learned_potentials": {"cell_angstrom": [10.5, 10.5, 28.0], "elements": "O O O O O Si Si O Si Si Si O Si Si O O O Si O Si Si O O Si Si Si O O O O O Si O O O O O O O O Si O O O Si O O O O O O O O Si O O O Si Si O Si Si Si O Si O Si O O O O O Hf O O O Hf O Hf O O O O O O O Hf O O O Hf Hf O O O O Hf O O O O O O Hf Hf O Hf O Hf O O Hf O O Hf Hf O O Hf O Hf O Hf O Hf O Hf O O Hf O Hf O O Hf O O O O O O O Hf Hf O Li Sc O Li O O O O Li Sc Li Li Li", "tags": "10101100000011110010110100110001001100111010000101011100101101001011011021122222121211221221222121211111111222211122211221121112221212122121121111111111111111", "positions_angstrom": [[0.943, 8.826, 11.607], [6.463, 9.793, 5.338], [9.146, 7.555, 10.56], [7.145, 3.904, 5.719], [0.686, 6.215, 11.326], [9.281, 0.824, 9.077], [5.062, 9.721, 6.176], [4.737, 3.018, 6.262], [2.286, 0.317, 6.255], [1.471, 7.931, 7.524], [6.609, 5.971, 8.611], [3.157, 4.156, 7.992], [3.625, 4.653, 11.731], [2.549, 5.77, 14.224], [1.102, 8.093, 9.137], [4.385, 3.27, 11.238], [5.326, 6.929, 8.236], [5.747, 4.28, 6.453], [4.356, 6.048, 11.849], [3.699, 2.698, 7.451], [0.062, 8.639, 10.313], [2.664, 5.06, 10.402], [3.79, 0.089, 5.619], [9.667, 5.887, 11.373], [8.681, 3.822, 6.286], [6.807, 9.943, 8.605], [9.778, 9.993, 9.86], [3.97, 8.702, 11.752], [4.597, 8.189, 6.066], [6.177, 4.528, 8.004], [0.676, 4.201, 8.63], [3.847, 2.104, 10.189], [8.748, 3.639, 7.906], [8.982, 10.395, 5.399], [2.224, 7.161, 13.467], [6.886, 6.249, 10.167], [1.889, 9.407, 6.967], [8.011, 6.479, 7.89], [9.718, 2.196, 9.819], [7.629, 0.781, 9.058], [2.139, 4.052, 9.259], [4.516, 2.015, 8.67], [7.048, 1.54, 14.692], [9.978, 0.842, 7.615], [9.97, 1.032, 5.999], [5.452, 10.163, 7.715], [8.366, 7.775, 5.576], [2.297, 2.558, 9.902], [2.732, 6.909, 7.272], [2.908, 0.065, 13.313], [0.962, 0.732, 5.391], [3.934, 0.658, 10.84], [8.831, 5.77, 12.703], [3.996, 10.232, 12.178], [9.45, 2.54, 5.64], [2.49, 1.681, 7.129], [7.022, 7.985, 12.168], [7.912, 9.303, 5.917], [7.104, 8.628, 15.11], [6.765, 8.939, 9.85], [9.066, 6.73, 6.63], [7.407, 7.7, 10.683], [4.341, 6.862, 6.927], [4.889, 5.607, 6.022], [5.722, 0.695, 14.356], [9.337, 5.275, 5.949], [9.721, 3.701, 9.191], [5.774, 9.686, 15.156], [0.046, 7.358, 6.961], [2.73, 4.516, 13.112], [9.212, 4.736, 10.304], [7.828, 9.237, 7.55], [9.738, 9.423, 21.122], [2.048, 6.173, 18.024], [4.504, 4.143, 16.887], [0.351, 0.673, 20.843], [7.07, 7.672, 22.213], [5.919, 2.423, 22.652], [4.479, 2.421, 21.133], [3.11, 9.414, 22.595], [7.453, 8.656, 16.692], [0.666, 5.923, 22.658], [1.33, 5.519, 15.296], [5.919, 5.926, 22.652], [6.772, 3.184, 18.053], [1.151, 0.936, 17.892], [7.071, 4.173, 22.218], [3.109, 5.917, 22.606], [4.306, 9.458, 19.056], [0.352, 4.171, 20.846], [9.736, 2.423, 21.125], [3.317, 7.599, 18.536], [3.073, 0.671, 20.648], [5.599, 4.171, 20.837], [3.11, 2.413, 22.611], [6.646, 4.356, 15.381], [9.737, 5.923, 21.121], [3.841, 2.351, 18.941], [0.667, 2.42, 22.662], [9.349, 0.636, 16.792], [9.312, 2.404, 18.907], [3.807, 0.169, 16.856], [9.984, 7.604, 17.012], [5.938, 2.744, 16.291], [0.409, 5.711, 17.015], [7.174, 6.066, 17.821], [0.323, 9.529, 17.12], [5.6, 7.669, 20.827], [4.482, 5.919, 21.132], [3.076, 7.659, 20.647], [8.358, 2.426, 22.59], [8.302, 7.701, 18.406], [6.536, 0.873, 17.282], [4.323, 5.86, 19.081], [1.819, 7.668, 22.232], [1.817, 4.168, 22.238], [8.327, 4.173, 20.634], [4.764, 7.687, 17.105], [5.552, 5.914, 16.137], [8.326, 0.677, 20.633], [7.067, 0.673, 22.216], [9.558, 5.971, 18.979], [2.928, 0.516, 18.57], [8.358, 9.423, 22.583], [3.228, 4.235, 18.443], [1.38, 3.802, 17.766], [8.155, 0.606, 18.499], [3.074, 4.16, 20.654], [0.668, 9.42, 22.66], [4.484, 9.419, 21.124], [1.228, 9.723, 15.42], [1.819, 0.669, 22.234], [4.574, 1.662, 14.969], [0.355, 7.673, 20.838], [8.234, 4.34, 18.483], [5.919, 9.423, 22.646], [8.359, 5.927, 22.585], [1.882, 9.038, 18.29], [8.329, 7.671, 20.631], [9.512, 9.494, 18.907], [6.979, 9.369, 18.912], [5.597, 0.673, 20.831], [0.121, 2.417, 16.966], [5.585, 9.595, 17.397], [5.516, 0.186, 12.817], [5.233, 7.431, 12.605], [2.544, 0.768, 15.135], [9.463, 4.207, 16.833], [7.82, 4.796, 13.938], [3.976, 5.95, 14.986], [6.653, 7.113, 14.782], [8.208, 9.284, 14.179], [1.105, 2.105, 15.35], [8.29, 7.391, 13.372], [2.457, 7.264, 11.528], [7.244, 9.761, 12.539], [8.618, 0.495, 14.993], [1.509, 8.994, 13.585]]}, "structure_after_r2SCAN": {"cell_angstrom": [10.5, 10.5, 28.0], "elements": "O O O O O Si Si O Si Si Si O Si Si O O O Si O Si Si O O Si Si Si O O O O O Si O O O O O O O O Si O O O Si O O O O O O O O Si O O O Si Si O Si Si Si O Si O Si O O O O O Hf O O O Hf O Hf O O O O O O O Hf O O O Hf Hf O O O O Hf O O O O O O Hf Hf O Hf O Hf O O Hf O O Hf Hf O O Hf O Hf O Hf O Hf O Hf O O Hf O Hf O O Hf O O O O O O O Hf Hf O Li Sc O Li O O O O Li Sc Li Li Li", "tags": "10101100000011110010110100110001001100111010000101011100101101001011011021122222121211221221222121211111111222211122211221121112221212122121121111111111111111", "positions_angstrom": [[0.986, 8.831, 11.611], [6.463, 9.793, 5.338], [9.171, 7.556, 10.55], [7.145, 3.904, 5.719], [0.723, 6.241, 11.293], [9.29, 0.818, 9.084], [5.062, 9.721, 6.176], [4.737, 3.018, 6.262], [2.286, 0.317, 6.255], [1.471, 7.931, 7.524], [6.609, 5.971, 8.611], [3.157, 4.156, 7.992], [3.659, 4.654, 11.713], [2.655, 5.762, 14.242], [1.115, 8.108, 9.127], [4.41, 3.269, 11.222], [5.326, 6.929, 8.236], [5.747, 4.28, 6.453], [4.405, 6.042, 11.81], [3.699, 2.698, 7.451], [0.097, 8.643, 10.32], [2.67, 5.034, 10.405], [3.79, 0.089, 5.619], [9.708, 5.904, 11.343], [8.681, 3.822, 6.286], [6.807, 9.943, 8.605], [9.802, 9.996, 9.873], [4.023, 8.697, 11.752], [4.597, 8.189, 6.066], [6.177, 4.528, 8.004], [0.676, 4.201, 8.63], [3.866, 2.097, 10.194], [8.748, 3.639, 7.906], [8.982, 10.395, 5.399], [2.306, 7.158, 13.495], [6.903, 6.251, 10.162], [1.889, 9.407, 6.967], [8.011, 6.479, 7.89], [9.722, 2.197, 9.821], [7.64, 0.774, 9.057], [2.142, 4.038, 9.26], [4.516, 2.015, 8.67], [7.17, 1.486, 14.698], [9.978, 0.842, 7.615], [9.97, 1.032, 5.999], [5.452, 10.163, 7.715], [8.366, 7.775, 5.576], [2.311, 2.54, 9.898], [2.732, 6.909, 7.272], [3.0, 0.054, 13.328], [0.962, 0.732, 5.391], [3.992, 0.661, 10.858], [8.893, 5.778, 12.685], [4.081, 10.225, 12.191], [9.45, 2.54, 5.64], [2.49, 1.681, 7.129], [7.07, 7.994, 12.164], [7.912, 9.303, 5.917], [7.221, 8.582, 15.123], [6.774, 8.928, 9.84], [9.066, 6.73, 6.63], [7.43, 7.702, 10.674], [4.341, 6.862, 6.927], [4.889, 5.607, 6.022], [5.837, 0.651, 14.373], [9.337, 5.275, 5.949], [9.724, 3.699, 9.186], [5.896, 9.641, 15.168], [0.046, 7.358, 6.961], [2.788, 4.531, 13.106], [9.234, 4.753, 10.288], [7.828, 9.237, 7.55], [9.872, 9.365, 21.149], [2.214, 6.12, 18.02], [4.639, 4.101, 16.914], [0.484, 0.615, 20.87], [7.203, 7.614, 22.24], [6.052, 2.364, 22.68], [4.612, 2.363, 21.16], [3.244, 9.356, 22.622], [7.596, 8.605, 16.695], [0.8, 5.865, 22.685], [1.454, 5.49, 15.324], [6.052, 5.868, 22.68], [6.923, 3.134, 18.062], [1.291, 0.888, 17.943], [7.204, 4.115, 22.245], [3.242, 5.859, 22.633], [4.459, 9.406, 19.079], [0.485, 4.113, 20.873], [9.869, 2.365, 21.152], [3.465, 7.542, 18.565], [3.207, 0.613, 20.674], [5.732, 4.113, 20.864], [3.243, 2.355, 22.638], [6.765, 4.309, 15.396], [9.87, 5.865, 21.148], [3.993, 2.3, 18.966], [0.8, 2.362, 22.689], [9.494, 0.583, 16.81], [9.452, 2.347, 18.941], [3.951, 0.138, 16.89], [10.137, 7.555, 17.05], [6.068, 2.702, 16.314], [0.55, 5.66, 17.052], [7.325, 6.015, 17.83], [0.475, 9.48, 17.163], [5.734, 7.611, 20.854], [4.615, 5.861, 21.159], [3.21, 7.601, 20.674], [8.491, 2.368, 22.617], [8.444, 7.646, 18.415], [6.685, 0.818, 17.298], [4.469, 5.806, 19.108], [1.952, 7.61, 22.259], [1.95, 4.11, 22.265], [8.46, 4.115, 20.66], [4.901, 7.64, 17.12], [5.667, 5.869, 16.152], [8.46, 0.619, 20.66], [7.201, 0.615, 22.243], [9.699, 5.912, 19.005], [3.069, 0.464, 18.603], [8.491, 9.365, 22.61], [3.366, 4.184, 18.479], [1.517, 3.758, 17.809], [8.305, 0.555, 18.519], [3.207, 4.102, 20.681], [0.801, 9.362, 22.687], [4.617, 9.361, 21.151], [1.383, 9.67, 15.47], [1.952, 0.611, 22.261], [4.695, 1.617, 14.99], [0.488, 7.615, 20.865], [8.381, 4.285, 18.503], [6.052, 9.365, 22.673], [8.492, 5.868, 22.612], [2.041, 8.989, 18.316], [8.462, 7.612, 20.658], [9.654, 9.443, 18.934], [7.124, 9.31, 18.923], [5.73, 0.615, 20.858], [0.269, 2.366, 16.999], [5.724, 9.549, 17.422], [5.606, 0.154, 12.829], [5.285, 7.418, 12.599], [2.681, 0.723, 15.18], [9.609, 4.151, 16.862], [7.903, 4.797, 13.941], [4.096, 5.912, 14.982], [6.767, 7.068, 14.788], [8.314, 9.238, 14.174], [1.259, 2.069, 15.393], [8.353, 7.381, 13.345], [2.503, 7.273, 11.556], [7.348, 9.76, 12.55], [8.75, 0.444, 15.014], [1.597, 9.0, 13.612]]}, "run_times": ["melt and quench of 2 cells with the learned potential PET-MAD, 64 runs (158 atoms): 2,094 to 6,253 s each on 4 vCPUs (AMD EPYC, Intel Xeon).", "r²SCAN relaxation, 127 runs (158 atoms): 86 to 1,004 s each on 16 vCPUs (AMD EPYC, Intel Xeon).", "HSE06 single point, 4 runs (158 atoms): 359 to 595 s each on 16 vCPUs (AMD EPYC, Intel Xeon)."]}